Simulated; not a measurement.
{"formula": "CuMgInTe3", "space_group": "Cm", "property": "point defect", "of": {"defect": "Li on Mg's site"}, "method": {"name": "HSE06 supercell at one k-point, with the atoms held where r²SCAN+rVV10 left them after a search in PBEsol, and corrected for its size", "program": "VASP 6.6.1, with our DFT code for the band gap and the permittivities, and pydefect 0.10.1 for the correction"}, "notes": ["Charges from +1 to −1 were calculated, in a supercell of 48 atoms whose images lie 10.9 Å apart. There, at one mean-value k-point, away from Γ, VASP relaxed seven defect structures with PBEsol, and then, with r²SCAN+rVV10, the best at each charge that the defect held. A relaxation stops, often at its first step in the second functional, once it is predicted to gain under 4 meV more in the first or 8 meV in the second, and that gain is counted. One that runs out of steps may have up to 50 meV left. The size correction (after Kumagai and Oba) uses a static permittivity of 10.5 to 11.0 by axis.", "Only the nearest neighbours are listed, so longer bonds may be left out.", "The remaining notes are on the crystal's structure and ground state.", "r²SCAN+rVV10 puts Cu's and Ag's filled d levels too high, so such a compound's gap is typically 0.6 to 1.1 eV too narrow, and can close.", "With spin–orbit coupling a gap in r²SCAN+rVV10 is usually too narrow, so it needn't be nearer the real one than the gap without."], "caution": "Some of these results are doubtful; see the notes after them.", "structure": {"cell": {"a": 14.748, "b": 4.443, "c": 6.277, "beta": 115.18}, "sites": [["Cu", "2a", 0, 0, 0], ["Mg", "2a", 0.3384, 0, 0.3245], ["In", "2a", 0.6631, 0, 0.6373], ["Te", "2a", 0.1572, 0, 0.9131], ["Te", "2a", 0.4985, 0, 0.2042], ["Te", "2a", 0.8448, 0, 0.5957]], "relaxed_in": "r²SCAN+rVV10", "starting_structure": "a calculated one, made by putting other elements into a structure from the Materials Project or the Crystallography Open Database and relaxing it with the learned potential PET-OMat"}, "values": {"host_band_gap_eV": 1.42, "stable_charges": [0, -1], "further_charges_may_be_stable": true, "transition_levels": [{"charges": "0/-1", "above_valence_band_eV": null, "below_conduction_band_eV": null}]}, "ground_state": {"method": "r²SCAN+rVV10", "program": "our DFT code", "energy_above_hull_meV_per_atom": 27, "magnetic_order": "none"}, "notes_on_the_results": {"notes": ["VASP then ran HSE06 on two of the defect's structures and on the perfect cell, with the atoms held. Those are the states that were stable in r²SCAN or might become so, and the hybrid hasn't tested any other charge. The valence-band top is the perfect cell's highest level, moved by r²SCAN's step from its k-point to the true top, and the gap of 1.4 eV is HSE06's by our DFT code. These values leave out spin–orbit coupling, which narrows the ground state's gap by 0.12 eV.", "As the Fermi level rises through the gap, the defect's charge goes from 0 to −1. (0/−1) isn't settled: at a charge of 0, the search for a trapped hole found only one that has at most a quarter of its orbital on any one atom, and whose depth this method can't give. It isn't known whether the defect can turn positive.", "Counting from the valence-band top, the study from r²SCAN+rVV10's energies, in the same gap, has (0/−1) at 0.22 eV.", "At a charge of −1, it has 4 Te at 2.69 to 2.74 Å, where Mg had 4 Te at 2.77 to 2.82 Å.", "These further numbers aren't settled. By HSE06's own states, at 0 and −1, (0/−1) lies 0.08 eV inside the valence band."], "on_the_method": {"known_error": "Only two deep acceptors' levels were checked, which were 0.06 and 0.13 eV deeper than measured."}}, "run_times": {"this_property": ["Our DFT code, r²SCAN single point, 2 runs (6 atoms): 12 s (48 k-points) and 22 s (192 k-points) on 4 vCPUs (AMD EPYC).", "Our DFT code, r²SCAN single point with band energies, 2 runs (6 atoms, 135 k-points): 18 s (bands at 22 k-points) and 35 s (bands at 164 k-points) on 4 vCPUs (AMD EPYC).", "Our DFT code, HSE06 single point with band energies (6 atoms, 72 k-points, bands at 3 k-points): 80 s on 16 vCPUs (AMD EPYC).", "Our DFT code, r²SCAN single point with band energies (6 atoms, 135 k-points, bands at 4 k-points): 12 s on 4 vCPUs (Intel Xeon 6975P-C).", "Our DFT code, r²SCAN DFPT Γ-point phonons, permittivity and Born charges with their ground state (6 atoms, 135 k-points, further k-points of its own for the field's response): 4.6 min on 4 vCPUs (Intel Xeon 6975P-C).", "pydefect, finite-size charge corrections, 14 runs: 1 to 4 s each on 4 vCPUs, summing to 38 s.", "Its runs, timed or not, include those on the perfect crystal, and the semilocal search for the defect's structures."]}}